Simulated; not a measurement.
{"material": "amorphous Ti₀.₉Zr₀.₁O₂ on 4H-SiC", "family": "amorphous insulators on GaN and silicon carbide", "design": {"channel": "4H-SiC", "host": "Ti", "guest": "Zr", "share": 0.1, "nitrogen": 0}, "what": "one periodic stack of amorphous Ti₀.₉Zr₀.₁O₂ and 4H-SiC(0001), with two interfaces", "formula": "Ti29Zr3C120H24O76Si120", "method": "Quenched from the melt with the learned potential PET-MAD, and partly relaxed in r²SCAN with the channel's inner planes held. The barriers use this stack's line-up, HSE06 edges for the channel, and dielectric-dependent PBE0 edges for the vibrating glass. The channel is two mirrored halves, whose backs are capped with hydrogen and face each other across a gap.", "check_against_measurements": {"summary": "Barriers for holes were compared with 18 photoemission values from three groups, mostly of simple oxides on GaN. A change of insulator within one group's values was 0.63 eV off, against 1.03 eV for predicting no change, but among the metal oxides alone it was hardly better than predicting no change. Barriers for electrons failed the same check (1.6 eV off, no better than no change), and oxynitrides, the interface's own dipole and the other properties are unchecked.", "properties": {"barrier for holes": {"bar": "missed, with an error in a change of 0.63 eV, where 0.5 was allowed and predicting no change gives 1.03", "least_change_taken_as_resolved": "0.65 eV"}}, "failed": {"barrier for electrons": "an error in a change of 1.63 eV, against a bar of 0.50 and 1.60 for predicting no change"}}, "caveats": ["The hybrid's gaps of these glasses can miss those of real films by about 2 eV either way. Silica's is 9.9 eV against a measured 8.9 (Afanas'ev and Stesmans, 2000), and MgO's barriers on GaN are 2.3 eV for holes and 0.1 for electrons, against a measured 1.2 and 2.8 (Supardan and colleagues, 2019)."], "caution": "Some of these results are doubtful; see the notes after them.", "quench_ps": 14.1, "barriers_ev": {"electrons": -0.172, "holes": 1.871}, "r2scan_gap_at_one_k_point_ev": 1.863, "largest_force_left_ev_angstrom": 0.074, "structure_from_learned_potential": {"lattice_angstrom": [[9.228, 5.328, 0.0], [-9.228, 5.328, 0.0], [0.0, 0.0, 44.8]], "sites_fractional": [["Si", 0.9979, 0.5025, 0.6135], ["Si", 0.168, 0.8381, 0.6124], ["Si", 0.9984, 0.0016, 0.6111], ["Si", 0.1631, 0.3324, 0.6107], ["Si", 0.3321, 0.6664, 0.6124], ["Si", 0.33, 0.1667, 0.6102], ["Si", 0.493, 0.4955, 0.6093], ["Si", 0.6605, 0.8243, 0.6141], ["Si", 0.498, 0.0044, 0.6134], ["Si", 0.6613, 0.3342, 0.6115], ["Si", 0.8313, 0.6675, 0.6105], ["Si", 0.8254, 0.167, 0.6131], ["C", 0.1657, 0.6682, 0.5991], ["C", 0.3327, 0.0016, 0.5974], ["C", 0.1643, 0.1668, 0.5964], ["C", 0.3288, 0.5003, 0.5968], ["C", 0.4991, 0.8351, 0.5996], ["C", 0.4962, 0.3318, 0.5965], ["C", 0.6626, 0.6638, 0.5971], ["C", 0.8269, 0.9973, 0.5998], ["C", 0.6626, 0.168, 0.5976], ["C", 0.8313, 0.4998, 0.5981], ["C", 0.9996, 0.8346, 0.5977], ["C", 0.9954, 0.3336, 0.5989], ["Si", 0.1665, 0.6669, 0.5562], ["Si", 0.3335, 0.0002, 0.5555], ["Si", 0.1664, 0.1666, 0.555], ["Si", 0.3324, 0.5003, 0.5551], ["Si", 0.5002, 0.834, 0.5565], ["Si", 0.4995, 0.3328, 0.5549], ["Si", 0.666, 0.6666, 0.5553], ["Si", 0.8315, 0.9992, 0.5565], ["Si", 0.6658, 0.1667, 0.5558], ["Si", 0.8331, 0.4996, 0.5558], ["Si", 0.0004, 0.8338, 0.5556], ["Si", 0.9988, 0.3334, 0.5561], ["C", 0.1667, 0.5, 0.5416], ["C", 0.3333, 0.8333, 0.5416], ["C", 0.1667, 1.0, 0.5416], ["C", 0.3333, 0.3333, 0.5416], ["C", 0.5, 0.6667, 0.5416], ["C", 0.5, 0.1667, 0.5416], ["C", 0.6667, 0.5, 0.5416], ["C", 0.8333, 0.8333, 0.5416], ["C", 0.6667, 1.0, 0.5416], ["C", 0.8333, 0.3333, 0.5416], ["C", 0.0, 0.6667, 0.5416], ["C", 0.0, 0.1667, 0.5416], ["Si", 0.1667, 0.5, 0.4993], ["Si", 0.3333, 0.8333, 0.4993], ["Si", 0.1667, 1.0, 0.4993], ["Si", 0.3333, 0.3333, 0.4993], ["Si", 0.5, 0.6667, 0.4993], ["Si", 0.5, 0.1667, 0.4993], ["Si", 0.6667, 0.5, 0.4993], ["Si", 0.8333, 0.8333, 0.4993], ["Si", 0.6667, 1.0, 0.4993], ["Si", 0.8333, 0.3333, 0.4993], ["Si", 0.0, 0.6667, 0.4993], ["Si", 0.0, 0.1667, 0.4993], ["C", 0.1667, 0.6667, 0.4852], ["C", 0.3333, 0.0, 0.4852], ["C", 0.1667, 0.1667, 0.4852], ["C", 0.3333, 0.5, 0.4852], ["C", 0.5, 0.8333, 0.4852], ["C", 0.5, 0.3333, 0.4852], ["C", 0.6667, 0.6667, 0.4852], ["C", 0.8333, 0.0, 0.4852], ["C", 0.6667, 0.1667, 0.4852], ["C", 0.8333, 0.5, 0.4852], ["C", 0.0, 0.8333, 0.4852], ["C", 0.0, 0.3333, 0.4852], ["Si", 0.1667, 0.6667, 0.4431], ["Si", 0.3333, 0.0, 0.4431], ["Si", 0.1667, 0.1667, 0.4431], ["Si", 0.3333, 0.5, 0.4431], ["Si", 0.5, 0.8333, 0.4431], ["Si", 0.5, 0.3333, 0.4431], ["Si", 0.6667, 0.6667, 0.4431], ["Si", 0.8333, 0.0, 0.4431], ["Si", 0.6667, 0.1667, 0.4431], ["Si", 0.8333, 0.5, 0.4431], ["Si", 0.0, 0.8333, 0.4431], ["Si", 0.0, 0.3333, 0.4431], ["C", 1.0, 0.5, 0.4292], ["C", 0.1667, 0.8333, 0.4292], ["C", 0.0, 0.0, 0.4292], ["C", 0.1667, 0.3333, 0.4292], ["C", 0.3333, 0.6667, 0.4292], ["C", 0.3333, 0.1667, 0.4292], ["C", 0.5, 0.5, 0.4292], ["C", 0.6667, 0.8333, 0.4292], ["C", 0.5, 1.0, 0.4292], ["C", 0.6667, 0.3333, 0.4292], ["C", 0.8333, 0.6667, 0.4292], ["C", 0.8333, 0.1667, 0.4292], ["Si", 1.0, 0.5, 0.3869], ["Si", 0.1667, 0.8333, 0.3869], ["Si", 0.0, 0.0, 0.3869], ["Si", 0.1667, 0.3333, 0.3869], ["Si", 0.3333, 0.6667, 0.3869], ["Si", 0.3333, 0.1667, 0.3869], ["Si", 0.5, 0.5, 0.3869], ["Si", 0.6667, 0.8333, 0.3869], ["Si", 0.5, 1.0, 0.3869], ["Si", 0.6667, 0.3333, 0.3869], ["Si", 0.8333, 0.6667, 0.3869], ["Si", 0.8333, 0.1667, 0.3869], ["C", 0.1667, 0.6667, 0.3728], ["C", 0.3333, 0.0, 0.3728], ["C", 0.1667, 0.1667, 0.3728], ["C", 0.3333, 0.5, 0.3728], ["C", 0.5, 0.8333, 0.3728], ["C", 0.5, 0.3333, 0.3728], ["C", 0.6667, 0.6667, 0.3728], ["C", 0.8333, 0.0, 0.3728], ["C", 0.6667, 0.1667, 0.3728], ["C", 0.8333, 0.5, 0.3728], ["C", 0.0, 0.8333, 0.3728], ["C", 0.0, 0.3333, 0.3728], ["H", 0.1667, 0.6667, 0.3489], ["H", 0.3333, 0.0, 0.3489], ["H", 0.1667, 0.1667, 0.3489], ["H", 0.3333, 0.5, 0.3489], ["H", 0.5, 0.8333, 0.3489], ["H", 0.5, 0.3333, 0.3489], ["H", 0.6667, 0.6667, 0.3489], ["H", 0.8333, 0.0, 0.3489], ["H", 0.6667, 0.1667, 0.3489], ["H", 0.8333, 0.5, 0.3489], ["H", 0.0, 0.8333, 0.3489], ["H", 0.0, 0.3333, 0.3489], ["Si", 0.0001, 0.5026, 0.001], ["Si", 0.1663, 0.8372, 0.0], ["Si", 0.0005, 0.0044, 0.0024], ["Si", 0.1666, 0.3376, 0.9995], ["Si", 0.335, 0.6738, 0.9981], ["Si", 0.3367, 0.1744, 0.9993], ["Si", 0.5025, 0.5044, 0.0003], ["Si", 0.6705, 0.8377, 0.9994], ["Si", 0.496, 0.0017, 0.9988], ["Si", 0.6653, 0.3382, 0.0006], ["Si", 0.8376, 0.672, 0.9995], ["Si", 0.8331, 0.1689, 0.0007], ["C", 0.1677, 0.67, 0.0137], ["C", 0.3322, 0.0044, 0.0137], ["C", 0.1693, 0.1724, 0.0138], ["C", 0.3343, 0.5053, 0.0127], ["C", 0.5022, 0.837, 0.0131], ["C", 0.5003, 0.338, 0.015], ["C", 0.6697, 0.6708, 0.0136], ["C", 0.8321, 0.0031, 0.0149], ["C", 0.6649, 0.1688, 0.013], ["C", 0.8341, 0.5038, 0.0139], ["C", 0.0012, 0.8366, 0.0147], ["C", 0.9998, 0.3355, 0.0147], ["Si", 0.1673, 0.6673, 0.056], ["Si", 0.3331, 0.0009, 0.0559], ["Si", 0.1677, 0.1681, 0.0561], ["Si", 0.3334, 0.5011, 0.0556], ["Si", 0.5003, 0.8338, 0.0556], ["Si", 0.4998, 0.334, 0.0565], ["Si", 0.6673, 0.6674, 0.056], ["Si", 0.8325, 0.0003, 0.0566], ["Si", 0.666, 0.1667, 0.0558], ["Si", 0.8333, 0.5008, 0.0562], ["Si", 0.0002, 0.8335, 0.0565], ["Si", 0.0, 0.3335, 0.0564], ["C", 0.1667, 0.5, 0.0701], ["C", 0.3333, 0.8333, 0.0701], ["C", 0.1667, 1.0, 0.0701], ["C", 0.3333, 0.3333, 0.0701], ["C", 0.5, 0.6667, 0.0701], ["C", 0.5, 0.1667, 0.0701], ["C", 0.6667, 0.5, 0.0701], ["C", 0.8333, 0.8333, 0.0701], ["C", 0.6667, 1.0, 0.0701], ["C", 0.8333, 0.3333, 0.0701], ["C", 0.0, 0.6667, 0.0701], ["C", 0.0, 0.1667, 0.0701], ["Si", 0.1667, 0.5, 0.1124], ["Si", 0.3333, 0.8333, 0.1124], ["Si", 0.1667, 1.0, 0.1124], ["Si", 0.3333, 0.3333, 0.1124], ["Si", 0.5, 0.6667, 0.1124], ["Si", 0.5, 0.1667, 0.1124], ["Si", 0.6667, 0.5, 0.1124], ["Si", 0.8333, 0.8333, 0.1124], ["Si", 0.6667, 1.0, 0.1124], ["Si", 0.8333, 0.3333, 0.1124], ["Si", 0.0, 0.6667, 0.1124], ["Si", 0.0, 0.1667, 0.1124], ["C", 0.1667, 0.6667, 0.1265], ["C", 0.3333, 0.0, 0.1265], ["C", 0.1667, 0.1667, 0.1265], ["C", 0.3333, 0.5, 0.1265], ["C", 0.5, 0.8333, 0.1265], ["C", 0.5, 0.3333, 0.1265], ["C", 0.6667, 0.6667, 0.1265], ["C", 0.8333, 0.0, 0.1265], ["C", 0.6667, 0.1667, 0.1265], ["C", 0.8333, 0.5, 0.1265], ["C", 0.0, 0.8333, 0.1265], ["C", 0.0, 0.3333, 0.1265], ["Si", 0.1667, 0.6667, 0.1686], ["Si", 0.3333, 0.0, 0.1686], ["Si", 0.1667, 0.1667, 0.1686], ["Si", 0.3333, 0.5, 0.1686], ["Si", 0.5, 0.8333, 0.1686], ["Si", 0.5, 0.3333, 0.1686], ["Si", 0.6667, 0.6667, 0.1686], ["Si", 0.8333, 0.0, 0.1686], ["Si", 0.6667, 0.1667, 0.1686], ["Si", 0.8333, 0.5, 0.1686], ["Si", 0.0, 0.8333, 0.1686], ["Si", 0.0, 0.3333, 0.1686], ["C", 1.0, 0.5, 0.1825], ["C", 0.1667, 0.8333, 0.1825], ["C", 0.0, 0.0, 0.1825], ["C", 0.1667, 0.3333, 0.1825], ["C", 0.3333, 0.6667, 0.1825], ["C", 0.3333, 0.1667, 0.1825], ["C", 0.5, 0.5, 0.1825], ["C", 0.6667, 0.8333, 0.1825], ["C", 0.5, 1.0, 0.1825], ["C", 0.6667, 0.3333, 0.1825], ["C", 0.8333, 0.6667, 0.1825], ["C", 0.8333, 0.1667, 0.1825], ["Si", 1.0, 0.5, 0.2248], ["Si", 0.1667, 0.8333, 0.2248], ["Si", 0.0, 0.0, 0.2248], ["Si", 0.1667, 0.3333, 0.2248], ["Si", 0.3333, 0.6667, 0.2248], ["Si", 0.3333, 0.1667, 0.2248], ["Si", 0.5, 0.5, 0.2248], ["Si", 0.6667, 0.8333, 0.2248], ["Si", 0.5, 1.0, 0.2248], ["Si", 0.6667, 0.3333, 0.2248], ["Si", 0.8333, 0.6667, 0.2248], ["Si", 0.8333, 0.1667, 0.2248], ["C", 0.1667, 0.6667, 0.2389], ["C", 0.3333, 0.0, 0.2389], ["C", 0.1667, 0.1667, 0.2389], ["C", 0.3333, 0.5, 0.2389], ["C", 0.5, 0.8333, 0.2389], ["C", 0.5, 0.3333, 0.2389], ["C", 0.6667, 0.6667, 0.2389], ["C", 0.8333, 0.0, 0.2389], ["C", 0.6667, 0.1667, 0.2389], ["C", 0.8333, 0.5, 0.2389], ["C", 0.0, 0.8333, 0.2389], ["C", 0.0, 0.3333, 0.2389], ["H", 0.1667, 0.6667, 0.2628], ["H", 0.3333, 0.0, 0.2628], ["H", 0.1667, 0.1667, 0.2628], ["H", 0.3333, 0.5, 0.2628], ["H", 0.5, 0.8333, 0.2628], ["H", 0.5, 0.3333, 0.2628], ["H", 0.6667, 0.6667, 0.2628], ["H", 0.8333, 0.0, 0.2628], ["H", 0.6667, 0.1667, 0.2628], ["H", 0.8333, 0.5, 0.2628], ["H", 0.0, 0.8333, 0.2628], ["H", 0.0, 0.3333, 0.2628], ["Ti", 0.0618, 0.6719, 0.873], ["O", 0.833, 0.6758, 0.6465], ["O", 0.8825, 0.5803, 0.8491], ["O", 0.1881, 0.861, 0.6485], ["O", 0.4499, 0.6241, 0.9076], ["Ti", 0.6815, 0.9202, 0.724], ["O", 0.6125, 0.5162, 0.9143], ["O", 0.1631, 0.8295, 0.9634], ["O", 0.5785, 0.4776, 0.8599], ["Ti", 0.9502, 0.522, 0.6891], ["O", 0.3274, 0.0453, 0.9067], ["O", 0.9784, 0.1347, 0.913], ["O", 0.8986, 0.6536, 0.7015], ["O", 0.1565, 0.8324, 0.8497], ["Ti", 0.1506, 0.1705, 0.6696], ["O", 0.3373, 0.3048, 0.9085], ["O", 0.825, 0.8735, 0.7056], ["O", 0.6923, 0.2998, 0.8559], ["O", 0.0499, 0.1885, 0.7029], ["O", 0.3312, 0.8839, 0.7976], ["O", 0.1617, 0.136, 0.75], ["O", 0.4915, 0.181, 0.6921], ["O", 0.6425, 0.3328, 0.648], ["Ti", 0.6691, 0.1786, 0.6761], ["O", 0.187, 0.289, 0.8084], ["O", 0.8437, 0.1754, 0.9636], ["O", 0.9495, 0.367, 0.9075], ["O", 0.3468, 0.6574, 0.6491], ["Zr", 0.7407, 0.9978, 0.7931], ["Ti", 0.2727, 0.9736, 0.8235], ["Ti", 0.0695, 0.1192, 0.8316], ["Ti", 0.8786, 0.9596, 0.9336], ["O", 0.4717, 0.9894, 0.9629], ["Ti", 0.4196, 0.7806, 0.7903], ["O", 0.0994, 0.5805, 0.7167], ["Ti", 0.7153, 0.461, 0.8792], ["O", 0.5125, 0.5088, 0.9636], ["O", 0.443, 0.0738, 0.8461], ["Ti", 0.3037, 0.6972, 0.7126], ["O", 0.3186, 0.8697, 0.7021], ["Ti", 0.9927, 0.3371, 0.9454], ["O", 0.4961, 0.0233, 0.6499], ["Ti", 0.2852, 0.2308, 0.7826], ["O", 0.7201, 0.0855, 0.8827], ["O", 0.6026, 0.5481, 0.6919], ["Ti", 0.4323, 0.4712, 0.8846], ["O", 0.1621, 0.319, 0.6469], ["Ti", 0.3393, 0.8403, 0.9372], ["O", 0.5683, 0.837, 0.8151], ["Ti", 0.2397, 0.3558, 0.7278], ["Ti", 0.9052, 0.2108, 0.8844], ["O", 0.6002, 0.286, 0.9077], ["O", 0.1542, 0.0932, 0.8654], ["O", 0.4586, 0.8964, 0.9067], ["O", 0.1255, 0.558, 0.859], ["Ti", 0.5982, 0.2337, 0.8179], ["Ti", 0.7848, 0.7059, 0.6835], ["O", 0.9948, 0.491, 0.9641], ["Ti", 0.1648, 0.45, 0.8332], ["O", 0.3145, 0.6974, 0.752], ["O", 0.7012, 0.4098, 0.8], ["Ti", 0.8872, 0.5178, 0.8101], ["Ti", 0.1998, 0.1004, 0.9041], ["O", 0.5186, 0.7678, 0.7035], ["O", 0.3254, 0.1711, 0.6477], ["O", 0.4217, 0.1924, 0.7985], ["O", 0.5799, 0.8821, 0.7602], ["O", 0.3547, 0.1997, 0.963], ["O", 0.8866, 0.0011, 0.8212], ["Zr", 0.5332, 0.0929, 0.8865], ["O", 0.1563, 0.7366, 0.912], ["O", 0.3406, 0.6949, 0.9616], ["O", 0.985, 0.628, 0.7789], ["O", 0.6784, 0.0644, 0.7061], ["O", 0.0121, 0.0184, 0.6473], ["O", 0.9914, 0.0069, 0.9668], ["O", 0.3114, 0.4613, 0.856], ["O", 0.1019, 0.3696, 0.7484], ["O", 0.2681, 0.5916, 0.8023], ["Zr", 0.1089, 0.5391, 0.7675], ["O", 0.3097, 0.5226, 0.7017], ["Ti", 0.9999, 0.7375, 0.9328], ["O", 0.6418, 0.7797, 0.6504], ["O", 0.1524, 0.3435, 0.9629], ["Ti", 0.4965, 0.3447, 0.676], ["O", 0.369, 0.3897, 0.7575], ["O", 0.8569, 0.6839, 0.963], ["O", 0.6867, 0.1447, 0.8017], ["O", 0.7997, 0.3497, 0.6965], ["Ti", 0.5975, 0.6706, 0.9321], ["Ti", 0.0095, 0.032, 0.725], ["O", 0.0003, 0.5164, 0.6499], ["O", 0.1525, 0.0352, 0.8064], ["O", 0.1505, 0.0119, 0.6961], ["Ti", 0.4743, 0.6302, 0.6724], ["O", 0.7994, 0.1713, 0.649], ["O", 0.7502, 0.8104, 0.911], ["O", 0.6518, 0.3453, 0.9645], ["O", 0.0186, 0.2579, 0.8509], ["O", 0.0285, 0.9155, 0.9186], ["O", 0.9918, 0.4214, 0.8059], ["Ti", 0.5131, 0.3378, 0.9392], ["O", 0.6861, 0.8381, 0.9626], ["Ti", 0.3029, 0.9921, 0.6778], ["O", 0.8916, 0.6106, 0.9024], ["O", 0.8557, 0.0149, 0.7519], ["O", 0.3275, 0.3, 0.6944], ["O", 0.4732, 0.4773, 0.6457]]}, "structure_after_r2scan": {"lattice_angstrom": [[9.228, 5.328, 0.0], [-9.228, 5.328, 0.0], [0.0, 0.0, 44.8]], "sites_fractional": [["Si", 0.9986, 0.499, 0.6133], ["Si", 0.1686, 0.8345, 0.6119], ["Si", 0.9989, 0.9987, 0.6111], ["Si", 0.1636, 0.3289, 0.611], ["Si", 0.3322, 0.6628, 0.6125], ["Si", 0.3306, 0.1632, 0.6099], ["Si", 0.4943, 0.4925, 0.6093], ["Si", 0.6606, 0.8224, 0.6131], ["Si", 0.4981, 0.0006, 0.6128], ["Si", 0.6625, 0.3309, 0.6113], ["Si", 0.8321, 0.6655, 0.6107], ["Si", 0.8258, 0.1634, 0.6127], ["C", 0.166, 0.6649, 0.599], ["C", 0.3331, 0.9986, 0.5971], ["C", 0.1648, 0.1642, 0.5965], ["C", 0.3295, 0.4972, 0.5971], ["C", 0.4984, 0.8319, 0.5993], ["C", 0.4971, 0.3292, 0.5965], ["C", 0.6634, 0.6613, 0.5971], ["C", 0.8279, 0.9949, 0.5995], ["C", 0.6632, 0.1651, 0.5974], ["C", 0.8321, 0.4978, 0.5984], ["C", 1.0, 0.8321, 0.5978], ["C", 0.9962, 0.3306, 0.5989], ["Si", 0.1667, 0.6662, 0.5561], ["Si", 0.3336, 0.9998, 0.5553], ["Si", 0.1664, 0.1662, 0.555], ["Si", 0.3323, 0.4996, 0.5553], ["Si", 0.4999, 0.8333, 0.5563], ["Si", 0.4996, 0.3324, 0.5549], ["Si", 0.6661, 0.666, 0.5553], ["Si", 0.8317, 0.9987, 0.5563], ["Si", 0.6658, 0.1662, 0.5556], ["Si", 0.8332, 0.4993, 0.5558], ["Si", 0.0004, 0.8333, 0.5556], ["Si", 0.999, 0.3329, 0.5561], ["C", 0.1667, 0.5, 0.5416], ["C", 0.3333, 0.8333, 0.5416], ["C", 0.1667, 1.0, 0.5416], ["C", 0.3333, 0.3333, 0.5416], ["C", 0.5, 0.6667, 0.5416], ["C", 0.5, 0.1667, 0.5416], ["C", 0.6667, 0.5, 0.5416], ["C", 0.8333, 0.8333, 0.5416], ["C", 0.6667, 1.0, 0.5416], ["C", 0.8333, 0.3333, 0.5416], ["C", 0.0, 0.6667, 0.5416], ["C", 0.0, 0.1667, 0.5416], ["Si", 0.1667, 0.5, 0.4993], ["Si", 0.3333, 0.8333, 0.4993], ["Si", 0.1667, 1.0, 0.4993], ["Si", 0.3333, 0.3333, 0.4993], ["Si", 0.5, 0.6667, 0.4993], ["Si", 0.5, 0.1667, 0.4993], ["Si", 0.6667, 0.5, 0.4993], ["Si", 0.8333, 0.8333, 0.4993], ["Si", 0.6667, 1.0, 0.4993], ["Si", 0.8333, 0.3333, 0.4993], ["Si", 0.0, 0.6667, 0.4993], ["Si", 0.0, 0.1667, 0.4993], ["C", 0.1667, 0.6667, 0.4852], ["C", 0.3333, 0.0, 0.4852], ["C", 0.1667, 0.1667, 0.4852], ["C", 0.3333, 0.5, 0.4852], ["C", 0.5, 0.8333, 0.4852], ["C", 0.5, 0.3333, 0.4852], ["C", 0.6667, 0.6667, 0.4852], ["C", 0.8333, 0.0, 0.4852], ["C", 0.6667, 0.1667, 0.4852], ["C", 0.8333, 0.5, 0.4852], ["C", 0.0, 0.8333, 0.4852], ["C", 0.0, 0.3333, 0.4852], ["Si", 0.1667, 0.6667, 0.4431], ["Si", 0.3333, 0.0, 0.4431], ["Si", 0.1667, 0.1667, 0.4431], ["Si", 0.3333, 0.5, 0.4431], ["Si", 0.5, 0.8333, 0.4431], ["Si", 0.5, 0.3333, 0.4431], ["Si", 0.6667, 0.6667, 0.4431], ["Si", 0.8333, 0.0, 0.4431], ["Si", 0.6667, 0.1667, 0.4431], ["Si", 0.8333, 0.5, 0.4431], ["Si", 0.0, 0.8333, 0.4431], ["Si", 0.0, 0.3333, 0.4431], ["C", 1.0, 0.5, 0.4292], ["C", 0.1667, 0.8333, 0.4292], ["C", 0.0, 0.0, 0.4292], ["C", 0.1667, 0.3333, 0.4292], ["C", 0.3333, 0.6667, 0.4292], ["C", 0.3333, 0.1667, 0.4292], ["C", 0.5, 0.5, 0.4292], ["C", 0.6667, 0.8333, 0.4292], ["C", 0.5, 1.0, 0.4292], ["C", 0.6667, 0.3333, 0.4292], ["C", 0.8333, 0.6667, 0.4292], ["C", 0.8333, 0.1667, 0.4292], ["Si", 1.0, 0.5, 0.3869], ["Si", 0.1667, 0.8333, 0.3869], ["Si", 0.0, 0.0, 0.3869], ["Si", 0.1667, 0.3333, 0.3869], ["Si", 0.3333, 0.6667, 0.3869], ["Si", 0.3333, 0.1667, 0.3869], ["Si", 0.5, 0.5, 0.3869], ["Si", 0.6667, 0.8333, 0.3869], ["Si", 0.5, 1.0, 0.3869], ["Si", 0.6667, 0.3333, 0.3869], ["Si", 0.8333, 0.6667, 0.3869], ["Si", 0.8333, 0.1667, 0.3869], ["C", 0.1667, 0.6667, 0.3728], ["C", 0.3333, 0.0, 0.3728], ["C", 0.1667, 0.1667, 0.3728], ["C", 0.3333, 0.5, 0.3728], ["C", 0.5, 0.8333, 0.3728], ["C", 0.5, 0.3333, 0.3728], ["C", 0.6667, 0.6667, 0.3728], ["C", 0.8333, 0.0, 0.3728], ["C", 0.6667, 0.1667, 0.3728], ["C", 0.8333, 0.5, 0.3728], ["C", 0.0, 0.8333, 0.3728], ["C", 0.0, 0.3333, 0.3728], ["H", 0.1667, 0.6667, 0.3489], ["H", 0.3333, 0.0, 0.3489], ["H", 0.1667, 0.1667, 0.3489], ["H", 0.3333, 0.5, 0.3489], ["H", 0.5, 0.8333, 0.3489], ["H", 0.5, 0.3333, 0.3489], ["H", 0.6667, 0.6667, 0.3489], ["H", 0.8333, 0.0, 0.3489], ["H", 0.6667, 0.1667, 0.3489], ["H", 0.8333, 0.5, 0.3489], ["H", 0.0, 0.8333, 0.3489], ["H", 0.0, 0.3333, 0.3489], ["Si", 0.0023, 0.506, 0.0015], ["Si", 0.1696, 0.8352, 0.0004], ["Si", 0.0017, 0.0026, 0.0012], ["Si", 0.169, 0.3362, 0.0], ["Si", 0.3373, 0.6715, 0.9989], ["Si", 0.338, 0.1709, 0.9996], ["Si", 0.5036, 0.5003, 0.0003], ["Si", 0.6696, 0.8321, 0.9986], ["Si", 0.4985, 0.9994, 0.9993], ["Si", 0.6673, 0.3356, 0.0013], ["Si", 0.8387, 0.6713, 0.9996], ["Si", 0.8334, 0.1678, 0.0005], ["C", 0.1702, 0.669, 0.0144], ["C", 0.3344, 0.0025, 0.0138], ["C", 0.1699, 0.1701, 0.0135], ["C", 0.3363, 0.5031, 0.0128], ["C", 0.5041, 0.8353, 0.0133], ["C", 0.5016, 0.3352, 0.0152], ["C", 0.6702, 0.6676, 0.0136], ["C", 0.8331, 0.001, 0.0137], ["C", 0.6664, 0.1669, 0.0134], ["C", 0.8351, 0.5032, 0.0141], ["C", 0.0033, 0.836, 0.0143], ["C", 0.0013, 0.3364, 0.014], ["Si", 0.1676, 0.667, 0.0563], ["Si", 0.3333, 0.0004, 0.056], ["Si", 0.1676, 0.1674, 0.056], ["Si", 0.3339, 0.5007, 0.0557], ["Si", 0.5009, 0.8335, 0.0556], ["Si", 0.4999, 0.3335, 0.0566], ["Si", 0.6674, 0.6668, 0.0559], ["Si", 0.8324, 0.9997, 0.056], ["Si", 0.6661, 0.166, 0.056], ["Si", 0.8334, 0.5008, 0.0563], ["Si", 0.0005, 0.8335, 0.0563], ["Si", 0.0002, 0.3339, 0.0563], ["C", 0.1667, 0.5, 0.0701], ["C", 0.3333, 0.8333, 0.0701], ["C", 0.1667, 1.0, 0.0701], ["C", 0.3333, 0.3333, 0.0701], ["C", 0.5, 0.6667, 0.0701], ["C", 0.5, 0.1667, 0.0701], ["C", 0.6667, 0.5, 0.0701], ["C", 0.8333, 0.8333, 0.0701], ["C", 0.6667, 1.0, 0.0701], ["C", 0.8333, 0.3333, 0.0701], ["C", 0.0, 0.6667, 0.0701], ["C", 0.0, 0.1667, 0.0701], ["Si", 0.1667, 0.5, 0.1124], ["Si", 0.3333, 0.8333, 0.1124], ["Si", 0.1667, 1.0, 0.1124], ["Si", 0.3333, 0.3333, 0.1124], ["Si", 0.5, 0.6667, 0.1124], ["Si", 0.5, 0.1667, 0.1124], ["Si", 0.6667, 0.5, 0.1124], ["Si", 0.8333, 0.8333, 0.1124], ["Si", 0.6667, 1.0, 0.1124], ["Si", 0.8333, 0.3333, 0.1124], ["Si", 0.0, 0.6667, 0.1124], ["Si", 0.0, 0.1667, 0.1124], ["C", 0.1667, 0.6667, 0.1265], ["C", 0.3333, 0.0, 0.1265], ["C", 0.1667, 0.1667, 0.1265], ["C", 0.3333, 0.5, 0.1265], ["C", 0.5, 0.8333, 0.1265], ["C", 0.5, 0.3333, 0.1265], ["C", 0.6667, 0.6667, 0.1265], ["C", 0.8333, 0.0, 0.1265], ["C", 0.6667, 0.1667, 0.1265], ["C", 0.8333, 0.5, 0.1265], ["C", 0.0, 0.8333, 0.1265], ["C", 0.0, 0.3333, 0.1265], ["Si", 0.1667, 0.6667, 0.1686], ["Si", 0.3333, 0.0, 0.1686], ["Si", 0.1667, 0.1667, 0.1686], ["Si", 0.3333, 0.5, 0.1686], ["Si", 0.5, 0.8333, 0.1686], ["Si", 0.5, 0.3333, 0.1686], ["Si", 0.6667, 0.6667, 0.1686], ["Si", 0.8333, 0.0, 0.1686], ["Si", 0.6667, 0.1667, 0.1686], ["Si", 0.8333, 0.5, 0.1686], ["Si", 0.0, 0.8333, 0.1686], ["Si", 0.0, 0.3333, 0.1686], ["C", 1.0, 0.5, 0.1825], ["C", 0.1667, 0.8333, 0.1825], ["C", 0.0, 0.0, 0.1825], ["C", 0.1667, 0.3333, 0.1825], ["C", 0.3333, 0.6667, 0.1825], ["C", 0.3333, 0.1667, 0.1825], ["C", 0.5, 0.5, 0.1825], ["C", 0.6667, 0.8333, 0.1825], ["C", 0.5, 1.0, 0.1825], ["C", 0.6667, 0.3333, 0.1825], ["C", 0.8333, 0.6667, 0.1825], ["C", 0.8333, 0.1667, 0.1825], ["Si", 1.0, 0.5, 0.2248], ["Si", 0.1667, 0.8333, 0.2248], ["Si", 0.0, 0.0, 0.2248], ["Si", 0.1667, 0.3333, 0.2248], ["Si", 0.3333, 0.6667, 0.2248], ["Si", 0.3333, 0.1667, 0.2248], ["Si", 0.5, 0.5, 0.2248], ["Si", 0.6667, 0.8333, 0.2248], ["Si", 0.5, 1.0, 0.2248], ["Si", 0.6667, 0.3333, 0.2248], ["Si", 0.8333, 0.6667, 0.2248], ["Si", 0.8333, 0.1667, 0.2248], ["C", 0.1667, 0.6667, 0.2389], ["C", 0.3333, 0.0, 0.2389], ["C", 0.1667, 0.1667, 0.2389], ["C", 0.3333, 0.5, 0.2389], ["C", 0.5, 0.8333, 0.2389], ["C", 0.5, 0.3333, 0.2389], ["C", 0.6667, 0.6667, 0.2389], ["C", 0.8333, 0.0, 0.2389], ["C", 0.6667, 0.1667, 0.2389], ["C", 0.8333, 0.5, 0.2389], ["C", 0.0, 0.8333, 0.2389], ["C", 0.0, 0.3333, 0.2389], ["H", 0.1667, 0.6667, 0.2628], ["H", 0.3333, 0.0, 0.2628], ["H", 0.1667, 0.1667, 0.2628], ["H", 0.3333, 0.5, 0.2628], ["H", 0.5, 0.8333, 0.2628], ["H", 0.5, 0.3333, 0.2628], ["H", 0.6667, 0.6667, 0.2628], ["H", 0.8333, 0.0, 0.2628], ["H", 0.6667, 0.1667, 0.2628], ["H", 0.8333, 0.5, 0.2628], ["H", 0.0, 0.8333, 0.2628], ["H", 0.0, 0.3333, 0.2628], ["Ti", 0.0719, 0.634, 0.8756], ["O", 0.8339, 0.6743, 0.6469], ["O", 0.8934, 0.5549, 0.852], ["O", 0.1907, 0.8532, 0.648], ["O", 0.4459, 0.5935, 0.9069], ["Ti", 0.6914, 0.9066, 0.7243], ["O", 0.6148, 0.4947, 0.9149], ["O", 0.1706, 0.8201, 0.9639], ["O", 0.5893, 0.4517, 0.8605], ["Ti", 0.9611, 0.503, 0.6897], ["O", 0.3386, 0.0125, 0.9098], ["O", 0.0024, 0.0796, 0.9081], ["O", 0.9123, 0.6357, 0.7021], ["O", 0.1687, 0.7954, 0.8528], ["Ti", 0.156, 0.1636, 0.6691], ["O", 0.3441, 0.272, 0.9065], ["O", 0.8313, 0.8553, 0.7057], ["O", 0.7033, 0.2748, 0.8575], ["O", 0.0623, 0.1769, 0.7043], ["O", 0.3508, 0.858, 0.8025], ["O", 0.1675, 0.0977, 0.751], ["O", 0.4972, 0.1701, 0.692], ["O", 0.645, 0.326, 0.6479], ["Ti", 0.6722, 0.1639, 0.6766], ["O", 0.1987, 0.2545, 0.8077], ["O", 0.8453, 0.1845, 0.9635], ["O", 0.9833, 0.3386, 0.9084], ["O", 0.3463, 0.6502, 0.6493], ["Zr", 0.7536, 0.9692, 0.7933], ["Ti", 0.2829, 0.9425, 0.8278], ["Ti", 0.0865, 0.0848, 0.8308], ["Ti", 0.9013, 0.9109, 0.9311], ["O", 0.4804, 0.9866, 0.9632], ["Ti", 0.4319, 0.7525, 0.7914], ["O", 0.1071, 0.5588, 0.7181], ["Ti", 0.7227, 0.4335, 0.8809], ["O", 0.512, 0.4944, 0.9635], ["O", 0.4558, 0.0512, 0.849], ["Ti", 0.3128, 0.6848, 0.7137], ["O", 0.3217, 0.8521, 0.7008], ["Ti", 0.9996, 0.3443, 0.948], ["O", 0.4963, 0.0151, 0.6495], ["Ti", 0.3002, 0.2008, 0.7817], ["O", 0.7438, 0.0697, 0.8846], ["O", 0.6122, 0.5327, 0.6922], ["Ti", 0.4417, 0.4449, 0.8847], ["O", 0.1648, 0.3132, 0.6473], ["Ti", 0.3523, 0.8363, 0.9377], ["O", 0.5863, 0.7998, 0.814], ["Ti", 0.2537, 0.3435, 0.7275], ["Ti", 0.9321, 0.1771, 0.8859], ["O", 0.6082, 0.2634, 0.9093], ["O", 0.1811, 0.0554, 0.8637], ["O", 0.4795, 0.8775, 0.9087], ["O", 0.1301, 0.5202, 0.8587], ["Ti", 0.6098, 0.2061, 0.8194], ["Ti", 0.7954, 0.687, 0.6853], ["O", 0.0007, 0.5095, 0.9637], ["Ti", 0.1769, 0.4166, 0.8327], ["O", 0.3198, 0.6881, 0.7533], ["O", 0.7212, 0.3813, 0.8012], ["Ti", 0.9034, 0.4884, 0.8133], ["Ti", 0.2097, 0.0665, 0.9033], ["O", 0.5252, 0.7549, 0.7043], ["O", 0.3286, 0.164, 0.6474], ["O", 0.4397, 0.1716, 0.7991], ["O", 0.5899, 0.8643, 0.7604], ["O", 0.3584, 0.1905, 0.9633], ["O", 0.9037, 0.9706, 0.8203], ["Zr", 0.5539, 0.0726, 0.8887], ["O", 0.1677, 0.7015, 0.9138], ["O", 0.3442, 0.6885, 0.9623], ["O", 0.9994, 0.6067, 0.783], ["O", 0.6849, 0.0487, 0.7057], ["O", 0.0141, 0.0136, 0.6473], ["O", 0.9961, 0.0019, 0.9653], ["O", 0.3274, 0.4355, 0.8541], ["O", 0.1176, 0.3499, 0.7501], ["O", 0.2808, 0.5622, 0.8019], ["Zr", 0.119, 0.5185, 0.7682], ["O", 0.3196, 0.5118, 0.7031], ["Ti", 0.0087, 0.6886, 0.9366], ["O", 0.637, 0.778, 0.6494], ["O", 0.1555, 0.3414, 0.9632], ["Ti", 0.5043, 0.3352, 0.6757], ["O", 0.3801, 0.3599, 0.7571], ["O", 0.8614, 0.6828, 0.9626], ["O", 0.6948, 0.1102, 0.8047], ["O", 0.8053, 0.3343, 0.6966], ["Ti", 0.5941, 0.6527, 0.9322], ["Ti", 0.0227, 0.0141, 0.7245], ["O", 0.0025, 0.5074, 0.6499], ["O", 0.1697, 0.0004, 0.8067], ["O", 0.1555, 0.9978, 0.6952], ["Ti", 0.482, 0.6293, 0.6706], ["O", 0.8002, 0.1621, 0.6487], ["O", 0.7491, 0.777, 0.9098], ["O", 0.6606, 0.3404, 0.965], ["O", 0.0375, 0.2242, 0.8513], ["O", 0.0416, 0.8686, 0.9179], ["O", 0.0036, 0.3899, 0.8059], ["Ti", 0.519, 0.3225, 0.9402], ["O", 0.6787, 0.8166, 0.962], ["Ti", 0.31, 0.9795, 0.6769], ["O", 0.8996, 0.5639, 0.906], ["O", 0.8641, 0.9961, 0.7516], ["O", 0.3329, 0.2868, 0.6941], ["O", 0.478, 0.4746, 0.646]]}, "definitions": "The barrier for holes is the channel's valence edge less the insulator's, and that for electrons is the insulator's conduction edge less the channel's. By our own rule, the glass's valence edge passes over one filled level for every 20 anions, which in oxides usually puts it 0.2 to 0.7 eV under the highest, and with nitrogen can put it further. Its conduction edge passes over up to as many empty levels that are spread over fewer than ten atoms.", "notes_on_the_results": {"known_limit": "Against 12 measured cases on GaN and SiC, ten of this method's conduction edges were within about 0.8 eV, as often high as low. MgO's was about 3 eV too low, and that of an oxide of Al and Ti 1.5 eV too high. So a change in the barrier for electrons between insulators was no better than predicting none. "}, "run_times": ["r²SCAN and HSE06 on the channel's crystal (8 atoms): 8 s on 16 vCPUs (Intel Xeon).", "melt, quench and vibrations of the glass with PET-MAD, 6 runs (102 atoms): 1,871 to 3,181 s each on 4 vCPUs (AMD EPYC).", "r²SCAN relaxation of the glass in the DFT code, 6 runs (102 atoms): 281 to 571 s each on 16 vCPUs (AMD EPYC, Intel Xeon).", "levels of the glass in the DFT code, once with HSE06 and twice with dielectric-dependent PBE0, 6 runs (102 atoms): 290 to 470 s each on 16 vCPUs (AMD EPYC, Intel Xeon).", "melt and quench of the insulator on the channel with PET-MAD, 10 runs (276 atoms): 709 to 1,585 s each on 16 vCPUs (AMD EPYC, Intel Xeon).", "r²SCAN relaxation of the stack in the DFT code, 10 runs (372 atoms): 201 to 613 s each on 16 vCPUs (AMD EPYC, Intel Xeon)."]}